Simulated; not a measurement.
{"formula": "ZnO", "space_group": "F-43m", "property": "lattice thermal conductivity", "of": {"temperature_K": 600}, "method": {"name": "the phonons' Boltzmann equation with three-phonon, four-phonon and isotope scattering, and wave-like tunnelling between branches, on forces from r²SCAN", "program": "The DFT code, phono3py 4.13 and FourPhonon 1.3, with our own scripts for the force constants", "known_error": "In our tests near 300 K, some in PBEsol, crystals that were too anharmonic for this method or had imaginary modes came out at 0.3 to 4 times the measured value."}, "notes": ["Wavevectors q are in the reciprocal axes of the conventional cell.", "The remaining notes are on the crystal's structure and ground state.", "A real form can lie above another if it is made at high pressure or temperature. DFT can also misrank two forms, as r²SCAN puts rutile above anatase, and hcp Co above bcc.", "The gap of an oxide of Zn, Cd, In or tetravalent Sn in r²SCAN is often half the real one."], "caution": "Some of these results are doubtful; see the notes after them.", "values": {"conductivity_W_per_m_K": null}, "structure": {"cell": {"a": 4.553}, "sites": [["Zn", "4a", 0, 0, 0], ["O", "4c", 0.25, 0.25, 0.25]], "relaxed_in": "r²SCAN", "starting_structure": "a calculated one from the Materials Project"}, "ground_state": {"method": "r²SCAN", "program": "dft", "energy_above_hull_meV_per_atom": 9, "magnetic_order": "none"}, "notes_on_the_results": {"notes": ["The conductivity isn't settled, since in displacements as large as thermal motion's at 600 K the cubic forces are 32.9% of the harmonic ones, and we trust force constants of the lattice at rest only up to 30%. Its phonons' widths are on average 1.9% of their frequencies. The fitted force constants give no imaginary phonon.", "The solution itself came to 21.9 W/(m K), as a mean over directions. That and the figures below may be far off, and count as no values. In our tests, crystals that were too anharmonic mostly came out at 0.4 to 0.9 times their measured conductivities, but CuI at 4 times. The force constants were fitted to the forces in 76 randomly displaced supercells, with Born charges found by perturbation theory with r²SCAN.", "The heat capacity is 3.30 MJ/(m³ K). In displacements as large as classical thermal motion's, the cubic forces are 33% of the harmonic ones. The strongest bonds set that figure, which says little of a loosely held atom. Over all the modes, most of which carry little heat, the phonons' widths are on average 1.9% of their frequencies. Four-phonon collisions make 26% of the scattering of those that carry the heat.", "Half of the heat is carried by phonons below 81 cm⁻¹, and nine tenths below 163, in a spectrum that reaches 560 and whose widest gap runs from 265 to 390. Half is carried by free paths of over 42 nm, in modes that hold 2.2% of the heat capacity. Half is carried by phonons that are faster than 3.0 km/s, and half by those that live longer than 13 ps. These medians follow whichever modes still carry the heat, so more scattering can raise them.", "By frequency, 22% of the heat is carried below 50 cm⁻¹, and from there, in steps of 25 cm⁻¹, the shares are 24, 18, 14, 9, 5, 2 and 2%, with 4% above 225. By branch, counted from the lowest at each wavevector, they are 27, 35, 35, 1, 2 and 0%.", "These are the 8 modes with the largest shares of the heat on this mesh of 9,261 wavevectors, each with its number of equivalent wavevectors, its frequency, speed and lifetime, and their joint share: branch 3 at q = (2/21, 2/21, 0), ×12, 59 cm⁻¹, 5.9 km/s, 87 ps, 4.6%; branch 3 at q = (1/7, 1/21, 1/21), ×24, 70 cm⁻¹, 6.2 km/s, 44 ps, 4.5%; branch 3 at q = (1/21, 1/21, 1/21), ×8, 41 cm⁻¹, 6.8 km/s, 78 ps, 4.5%; branch 3 at q = (2/21, 0, 0), ×6, 39 cm⁻¹, 5.6 km/s, 100 ps, 2.9%; branch 1 at q = (1/7, 1/21, 1/21), ×24, 32 cm⁻¹, 3.0 km/s, 70 ps, 1.6%; branch 2 at q = (1/7, 1/7, 1/21), ×24, 50 cm⁻¹, 4.3 km/s, 32 ps, 1.5%; branch 2 at q = (5/21, 1/7, 1/21), ×48, 67 cm⁻¹, 3.6 km/s, 22 ps, 1.4%; branch 3 at q = (1/7, 1/7, 1/21), ×24, 94 cm⁻¹, 6.1 km/s, 15 ps, 1.4%. The modes nearest Γ also stand for the longer waves that the mesh misses, so their shares, and those of the lowest frequencies, depend on the mesh. The four-phonon rates are sampled at random, so the lifetime and share of a mode that is scattered mostly that way can be far off.", "It would be 39% higher without four-phonon scattering, 5% higher with one isotope of each element, and 3% lower by relaxation times, which treat every collision as resisting the flow. Tunnelling between modes gives 1% of it, or 0.27 W/(m K), which is left out of the shares of the heat above. Tunnelling isn't calculated again for any figure in grains, with one isotope or without four-phonon scattering. Our own correction for the longest sound waves, which phono3py's mesh samples poorly, gives 7% of the conductivity. In grains of 100 nm, whose walls scatter every phonon, it is 13.5 W/(m K), or 62% as much.", "A separate calculation of its harmonic spectrum, by frozen waves, found no imaginary mode at its own wavevectors.", "The remaining notes are on the crystal's structure and ground state.", "The crystal lies 9 meV per atom above another structure of this formula, a measured one (COD 2300450) in space group P6_3mc."]}, "run_times": {"this_property": ["Drawing of randomly displaced supercells: 1 s on 4 vCPUs (AMD EPYC).", "r²SCAN single point, 80 runs: from 4 s (18 atoms, 20 k-points) to 40 s (32 atoms, 12 k-points) on 4 vCPUs, summing to 17 min.", "r²SCAN DFPT permittivity and Born charges with their ground state (2 atoms, 10×10×10 k-mesh, 10×10×10 k-mesh for the density and further k-points of its own for the field's response): 15 s on 4 vCPUs (Intel Xeon Platinum 8488C).", "phono3py and FourPhonon, phonon Boltzmann transport with three-phonon scattering and randomly sampled four-phonon processes, after a fit of force constants to given forces (2 atoms, 9,261 three-phonon q-points): 3.7 min on 16 vCPUs (AMD EPYC).", "Together these used 2.1 vCPU-hours."]}}